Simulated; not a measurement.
{"formula": "Pd2Pt8Sb", "space_group": "C2/m", "property": "Bader charges", "method": {"name": "r²SCAN, with Bader's analysis of the density", "program": "our DFT code", "known_error": "In our tests on over 100 crystals, our DFT code's and VASP's mean charges of an element differed by 0.01 e in the median, and by about 0.3 e at most, in perchlorates, where our DFT code's match a calculation with all the electrons."}, "notes": ["Sites are numbered by element in the order of the structure's list, and are given only where an element's atoms differ by 0.05 e or more.", "A Bader charge is not an oxidation state: in a salt it's usually smaller, and in an alloy it also counts how the atoms share the space.", "Our own script averages the atoms' charges, and gives any maximum of the density on a bond between two like atoms of a non-metal or metalloid to those atoms.", "Electrons between the atoms, as in an electride, count as an atom's unless the density has a maximum there.", "The values leave out spin–orbit coupling."], "values": {"mean_charges_e": {"Pd": 0.13, "Pt": -0.17, "Sb": 1.13}, "charges_of_unlike_sites_e": {"Pt1": -0.16, "Pt2": -0.15, "Pt3": -0.21, "Pt4": -0.18}, "mean_basin_volumes_Å3": {"Pd": 14.1, "Pt": 16.2, "Sb": 14.2}}, "structure": {"cell": {"a": 14.278, "b": 3.992, "c": 6.254, "beta": 105.25}, "sites": [["Pd", "4i", 0.2743, 0, 0.3666], ["Pt", "4i", 0.091, 0, 0.447], ["Pt", "4i", 0.1824, 0, 0.9106], ["Pt", "4i", 0.3632, 0, 0.819], ["Pt", "4i", 0.4526, 0, 0.2776], ["Sb", "2a", 0, 0, 0]], "relaxed_in": "r²SCAN", "starting_structure": "a calculated one from the Alexandria database"}, "ground_state": {"method": "r²SCAN", "program": "our DFT code", "energy_above_hull_meV_per_atom": 57, "magnetic_order": "none"}, "run_times": {"this_property": ["Our DFT code, r²SCAN single point with Bader charges (11 atoms, 600 k-points): 27 s on 16 vCPUs (Intel Xeon)."]}}